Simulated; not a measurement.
{"series": "Pb through openings in monolayer GaS", "what_changes": "the opening", "about": "These values are gathered from the members' own records, and the series may have further members that aren't given here. A pair of members is compared in the methods that have both. The methods disagree on it if two put it in opposite orders, each by more than any stated margin, and it's otherwise too close to tell if one is within that margin. Signs are counted likewise. A percentage is null where the mean size is within the margin. Agreement between methods doesn't show that they're right.", "quantities": [{"quantity": "the barrier for one neutral atom to pass through, from where it lands on the upper face (0 where it falls into the opening; a low one can hide a deep trap, as it leaves out the energy to get away), in eV", "methods_and_checks": ["Plane-wave PAW DFT in our DFT code, on a neutral, free-standing sheet. r²SCAN+rVV10 (in TaS₂ and NbS₂, rev-vdW-DF2) relaxed the minima and paths, which the learned potential PET-MAD-S 1.6 proposed, and the other functionals are single points at its structures. The barriers are unchecked, as we found no measured one for a metal's passage through a known opening. Against related measurements, mostly on supported sheets or bulk crystals, r²SCAN+rVV10 missed two of our marks. Taking a top under the free atom's energy plus 0.3 eV as passable, it gave 4 of 5 reported outcomes (3 of them inferred with DFT's help), but not the only one that was blocked, Au at bilayer silica. For K on graphene it gave a binding 46% (0.46 eV) stronger, and a height just over 7% lower, than those on graphite, against marks of 25% and 7%. It met our marks on 6 bond lengths in graphene's holes (1.2% off on average; 4 are EXAFS fits of N-doped carbon powders) and on adatoms' sites and magnetism (5 of 6 right, but not Co's site). The search can miss a lower path or minimum. A second one, with other random starts and twice the effort, moved 5 of 58 random cases' barriers by over 0.1 eV: one down by 0.4 eV (53%), and four up by 8 to 14%. Another learned potential led DFT to a barrier over 0.1 eV lower in 2 of 27 (by 4 to 5%), and to such a deeper minimum in 1 of 28 (by 7% of its binding). Cells about twice as large moved 10 barriers by 0.05 eV on average (1.5% of their mean, but 45% of the smallest), and their binding energies by up to 7%, though the cases that depend most on the k-mesh weren't among them. In 4 cases VASP, on the same structures, differed by up to 0.02 eV in the barrier (at most 8%) and up to 0.13 eV in the binding energy (29% of that one)."], "members": [{"member": "no defect", "note": "In r²SCAN+rVV10 the cell's moment is 2 μB at the upper landing and 0 at the top, so the barrier assumes that the spin changes freely on the way.", "r²SCAN+rVV10": 2.97, "HSE06+rVV10": 2.71, "rev-vdW-DF2": 2.72, "RPBE": 3.14}, {"member": "one S vacancy in the upper face", "note": "In r²SCAN+rVV10 the cell's moment is 2 μB at the upper landing and 0 at the top, so the barrier assumes that the spin changes freely on the way.", "r²SCAN+rVV10": 3.29, "HSE06+rVV10": 3.11, "rev-vdW-DF2": 2.57, "RPBE": 2.69}], "agreement": {"margin": 0.1, "all methods": {"on_each_member's_sign": {"agree": 2, "disagree": 0}, "on_each_pair's_order": {"agree": 0, "disagree": 1}}, "HSE06+rVV10 against r²SCAN+rVV10": {"on_each_member's_sign": {"agree": 2, "disagree": 0}, "on_each_pair's_order": {"agree": 1, "disagree": 0}, "mean_difference": -0.22, "mean_absolute_difference_as_percent_of_the_mean_size": 7.0, "mean_absolute_difference_in_changes_between_members_as_percent_of_their_mean_size": 25.0}, "rev-vdW-DF2 against r²SCAN+rVV10": {"on_each_member's_sign": {"agree": 2, "disagree": 0}, "on_each_pair's_order": {"agree": 0, "disagree": 1}, "mean_difference": -0.485, "mean_absolute_difference_as_percent_of_the_mean_size": 15.5, "mean_absolute_difference_in_changes_between_members_as_percent_of_their_mean_size": 146.9}, "RPBE against r²SCAN+rVV10": {"on_each_member's_sign": {"agree": 2, "disagree": 0}, "on_each_pair's_order": {"agree": 0, "disagree": 1}, "mean_difference": -0.215, "mean_absolute_difference_as_percent_of_the_mean_size": 12.3, "mean_absolute_difference_in_changes_between_members_as_percent_of_their_mean_size": 240.6}}}, {"quantity": "the atom's binding energy in the deepest minimum that was found at the opening with the sheet's atoms in their places, from the free atom (positive where it binds), in eV", "methods_and_checks": ["Plane-wave PAW DFT in our DFT code, on a neutral, free-standing sheet. r²SCAN+rVV10 (in TaS₂ and NbS₂, rev-vdW-DF2) relaxed the minima and paths, which the learned potential PET-MAD-S 1.6 proposed, and the other functionals are single points at its structures. The barriers are unchecked, as we found no measured one for a metal's passage through a known opening. Against related measurements, mostly on supported sheets or bulk crystals, r²SCAN+rVV10 missed two of our marks. Taking a top under the free atom's energy plus 0.3 eV as passable, it gave 4 of 5 reported outcomes (3 of them inferred with DFT's help), but not the only one that was blocked, Au at bilayer silica. For K on graphene it gave a binding 46% (0.46 eV) stronger, and a height just over 7% lower, than those on graphite, against marks of 25% and 7%. It met our marks on 6 bond lengths in graphene's holes (1.2% off on average; 4 are EXAFS fits of N-doped carbon powders) and on adatoms' sites and magnetism (5 of 6 right, but not Co's site). The search can miss a lower path or minimum. A second one, with other random starts and twice the effort, moved 5 of 58 random cases' barriers by over 0.1 eV: one down by 0.4 eV (53%), and four up by 8 to 14%. Another learned potential led DFT to a barrier over 0.1 eV lower in 2 of 27 (by 4 to 5%), and to such a deeper minimum in 1 of 28 (by 7% of its binding). Cells about twice as large moved 10 barriers by 0.05 eV on average (1.5% of their mean, but 45% of the smallest), and their binding energies by up to 7%, though the cases that depend most on the k-mesh weren't among them. In 4 cases VASP, on the same structures, differed by up to 0.02 eV in the barrier (at most 8%) and up to 0.13 eV in the binding energy (29% of that one)."], "members": [{"member": "no defect", "r²SCAN+rVV10": 0.76, "HSE06+rVV10": 0.75, "rev-vdW-DF2": 0.81, "RPBE": 0.32}, {"member": "one S vacancy in the upper face", "r²SCAN+rVV10": 2.46, "HSE06+rVV10": 2.52, "rev-vdW-DF2": 2.26, "RPBE": 1.52}], "agreement": {"margin": 0.1, "all methods": {"on_each_member's_sign": {"agree": 2, "disagree": 0}, "on_each_pair's_order": {"agree": 1, "disagree": 0}}, "HSE06+rVV10 against r²SCAN+rVV10": {"on_each_member's_sign": {"agree": 2, "disagree": 0}, "on_each_pair's_order": {"agree": 1, "disagree": 0}, "mean_difference": 0.025, "mean_absolute_difference_as_percent_of_the_mean_size": 2.2, "mean_absolute_difference_in_changes_between_members_as_percent_of_their_mean_size": 4.1}, "rev-vdW-DF2 against r²SCAN+rVV10": {"on_each_member's_sign": {"agree": 2, "disagree": 0}, "on_each_pair's_order": {"agree": 1, "disagree": 0}, "mean_difference": -0.075, "mean_absolute_difference_as_percent_of_the_mean_size": 7.8, "mean_absolute_difference_in_changes_between_members_as_percent_of_their_mean_size": 14.7}, "RPBE against r²SCAN+rVV10": {"on_each_member's_sign": {"agree": 2, "disagree": 0}, "on_each_pair's_order": {"agree": 1, "disagree": 0}, "mean_difference": -0.69, "mean_absolute_difference_as_percent_of_the_mean_size": 42.9, "mean_absolute_difference_in_changes_between_members_as_percent_of_their_mean_size": 29.4}}}]}